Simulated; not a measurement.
{"formula": "La3NiAl3Si2", "space_group": "P-62m", "property": "relaxed structure and formation energy", "method": {"name": "r²SCAN", "program": "dft", "known_error": "On magnetic metals in our tests, it missed measured formation enthalpies by 0.08 eV per atom and volumes by 2% on average. Its competing phases and elements may have used any of our builds. Put on one zero, their energies agreed within 0.13 meV per atom in nine of ten, but about one magnetic run in fifty ended in another state."}, "notes": ["A learned potential took the relaxation's first steps, and DFT finished it. No distortion of lower symmetry was looked for, except any that an order of spins or orbitals brings, so the crystal may be unstable against one.", "The hull is built from a list of measured and predicted phases of these elements, in the same method. Most of those were relaxed by a learned potential and then loosely by DFT, which in a few left the potential's cell as it was.", "In our tests the cohesive energies of 22 transition metals missed by 0.4 eV per atom on average, and a compound carries its elements' errors in proportion.", "The states at the Fermi level are averaged over about 0.1 eV.", "The formation energy is relative to double hcp La, ferromagnetic fcc Ni, fcc Al and diamond Si.", "Our list of phases has no other structure of this formula, so none was compared."], "caution": "Some of these results are doubtful; see the notes after them.", "values": {"formation_energy_eV_per_atom": -0.63, "energy_above_hull_meV_per_atom": 85, "cohesive_energy_eV_per_atom": 4.69, "band_gap_eV": 0.0, "states_at_fermi_level_per_eV_per_atom": 0.46, "unenhanced_sommerfeld_coefficient_mJ_per_K2_per_mol_of_atoms": 1.08, "density_g_per_cm3": 5.19, "volume_Å3_per_atom": 21.76, "magnetic_order": "antiferromagnetic", "kind_of_order_is_decided_in_this_method": false, "net_moment_μB_per_formula_unit": 0.0, "dimensions_of_bonding": 3, "is_polar": false, "nearest_neighbours_Å": {"Ni–Al": 2.72, "Al–Si": 2.87, "La–Ni": 2.9}, "neighbours": {"La": "1 Ni at 2.90 Å, 4 Si at 3.10 Å, 6 Al (4 at 3.34 and 2 at 3.46 Å) and 4 La at 3.78 Å", "Ni": "6 Al at 2.72 Å and 3 La at 2.90 Å", "Al": "2 Ni at 2.72 Å, 2 Al at 2.78 Å, 2 Si at 2.87 Å and 6 La (4 at 3.34 and 2 at 3.46 Å)", "Si": "3 Al at 2.87 Å and 6 La at 3.10 Å"}, "lowest_mixture_of_other_formulas": [{"formula": "La3Al2Si2", "space_group": "Immm", "share_of_atoms": 0.583, "formation_energy_eV_per_atom": -0.718, "structure_is_by_analogy": true}, {"formula": "LaNi2Al3", "space_group": "Cmcm", "share_of_atoms": 0.194, "formation_energy_eV_per_atom": -0.654, "structure_is_from": "the Materials Project"}, {"formula": "LaNi2Al5", "space_group": "Immm", "share_of_atoms": 0.111, "formation_energy_eV_per_atom": -0.636, "structure_is_from": "the Materials Project"}, {"formula": "La2NiSi3", "space_group": "P6/mmm", "share_of_atoms": 0.111, "formation_energy_eV_per_atom": -0.876, "structure_is_by_analogy": true}], "energy_above_that_mixture_meV_per_atom": 85}, "structure": {"cell": {"a": 7.18, "c": 4.386}, "sites": [["La", "3f", 0.4038, 0, 0], ["Ni", "1a", 0, 0, 0], ["Al", "3g", 0.7765, 0, 0.5], ["Si", "2d", "1/3", "2/3", 0.5]], "relaxed_in": "r²SCAN", "before_relaxation": {"source": "a calculated one from the Alexandria database", "space_group": "P-62m", "cell": {"a": 7.184, "c": 4.378}, "sites": [["La", "3f", 0.4046, 0, 0], ["Ni", "1a", 0, 0, 0], ["Al", "3g", 0.7745, 0, 0.5], ["Si", "2d", "1/3", "2/3", 0.5]]}}, "notes_on_the_results": {"notes": ["The magnetic order is undecided, since the lowest states are too close to rank with confidence. Only some starts reach its moments, and DFT often gives such a metal moments that the real one lacks, so this one's may not be real."]}, "run_times": {"relaxation_and_ground_state": ["The learned potential PET-OMat, first guess at the structure, which DFT may not use (9 atoms): 13 s on 4 vCPUs (AMD EPYC).", "r²SCAN single point, 12 runs: from 9 s (9 atoms, 200 k-points, light settings) to 2.1 min (9 atoms, 528 k-points, spin-polarised) on 4 vCPUs (AMD EPYC), summing to 7.3 min.", "r²SCAN single point, 3 runs (18 atoms, spin-polarised): from 11 s (144 k-points, light settings) to 52 s (264 k-points) on 16 vCPUs (AMD EPYC), summing to 89 s.", "r²SCAN relaxation, 2 runs (9 atoms, 243 k-points, spin-polarised, 6 steps): 22 to 30 s each on 16 vCPUs (AMD EPYC).", "r²SCAN single point with band energies (18 atoms, 264 k-points, bands at 126 k-points, spin-polarised): 71 s on 16 vCPUs (AMD EPYC).", "Together these used 87 vCPU-minutes."]}}